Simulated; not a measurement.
{"formula": "Sr15Ca4Mg", "space_group": "P4/mmm", "property": "magnetic moments under pressure", "method": {"name": "r²SCAN, from cells of slightly less and more volume with the shape and atoms relaxed, at 0 K", "program": "dft", "known_error": "In our tests of r²SCAN on three strongly magnetic metals, the net moment's fall with pressure was within 12% of the measured one in two of them, but three times too small in YFe₂, and in 29 crystals whose d ln m/d ln V was 1 or more, another meta-GGA found no magnetic order in half, and typically differed by a factor of two in the rest."}, "caution": "Some of these results are doubtful; see the notes after them.", "structure": {"cell": {"a": 5.933, "c": 29.368}, "sites": [["Sr", "1a", 0, 0, 0], ["Sr", "2e", 0, 0.5, 0.5], ["Sr", "2g", 0, 0, 0.1912], ["Sr", "2g", 0, 0, 0.3973], ["Sr", "4i", 0, 0.5, 0.0898], ["Sr", "4i", 0, 0.5, 0.2945], ["Ca", "2h", 0.5, 0.5, 0.1926], ["Ca", "2h", 0.5, 0.5, 0.3972], ["Mg", "1c", 0.5, 0.5, 0]], "relaxed_in": "r²SCAN", "starting_structure": "a calculated one from the Alexandria database"}, "values": {"log_moment_slope_with_log_volume": null, "hydrostatic_bulk_modulus_GPa": 12.9}, "ground_state": {"method": "r²SCAN", "program": "dft", "energy_above_hull_meV_per_atom": 39, "magnetic_order": "ferromagnetic", "kind_of_order_is_decided_in_this_method": false}, "notes_on_the_results": {"notes": ["With 2% less and more volume (steps of 0.02 in ln V), and the shape and atoms relaxed, in the same magnetic order, the pressure changes by +0.27 and −0.25 GPa, which is a bulk modulus of 12.9 GPa. Each 1% of volume changes a by 0.34% and c by 0.33%.", "The integral of the spin density's size, which is 0.19 μB per atom, changes by −4.71% when squeezed and by +10.66% when stretched. Those make no single slope, as where the spin state changes. The squeezed side alone gives a d ln m/d ln V of 2.35 and the stretched side 5.33, and neither counts as a result.", "Its elastic constants didn't settle whether the structure is mechanically stable, and these results are for it with its symmetry kept.", "The remaining notes are on the crystal's structure and ground state.", "The magnetic order is undecided, since the lowest states are too close to rank with confidence. DFT often gives a metal weak moments that the real one lacks, so this one's may not be real."]}, "run_times": {"this_property": ["r²SCAN relaxation in a fixed cell, 7 runs (20 atoms, 98 k-points, spin-polarised): from 1.7 min (1 step) to 8.4 min (5 steps) on 16 vCPUs (Intel Xeon), summing to 29 min."]}}